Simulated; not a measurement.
{"formula": "VRuPt2", "space_group": "P4/mmm", "property": "Mössbauer parameters", "of": {"nucleus": "99Ru"}, "method": {"name": "r²SCAN", "program": "dft", "known_error": "In our tests its isomer shifts missed 11 measured ones by 0.06 mm/s on average, of a range of 1.9."}, "notes": ["The parameters are for atoms at rest. Velocities are for the γ ray of 89.4 keV. The coupling is eQVzz, for the excited level's tabulated quadrupole moment Q of +231 mb (Stone, IAEA, INDC(NDS)-0833, 2021).", "The hyperfine field rests on the calculated magnetic order, leaves out its orbital and dipolar parts, which can be as large, and isn't given as a value. In our tests on two oxides, with parallel spins, it was 0.9 and 2.9 times the measured one.", "The isomer shift is against Ru metal, from the density at the nucleus by a straight line that is fitted to the measured shifts of 11 sites. Four of those are complex ions, which we calculated in salts of our own choice. We haven't compared this nucleus's calculated couplings with measured ones.", "Spin–orbit coupling is left out, which can move the gradients at and beside Pt. In our tests it moved some heavy elements' by next to nothing, and Bi's in Bi₂Se₃ by over half.", "The gradients are those of the magnetic state, whose order, uneven filling of the orbitals or slight distortion can give a site a gradient or an asymmetry that the structure's symmetry forbids.", "The remaining notes are on the crystal's structure and ground state.", "r²SCAN can give a metal moments that are too large, or that the real one lacks, and can choose the wrong order."], "structure": {"cell": {"a": 3.794, "c": 3.955}, "sites": [["V", "1a", 0, 0, 0], ["Ru", "1c", 0.5, 0.5, 0], ["Pt", "2e", 0, 0.5, 0.5]], "relaxed_in": "r²SCAN", "starting_structure": "a calculated one from the Alexandria database"}, "values": {"sites": {"Ru": {"isomer_shift_mm_per_s": -0.23, "quadrupole_coupling_mm_per_s": -0.21, "Vzz_1e21_V_per_m2": -2.77, "asymmetry": 0, "Vzz_axis": "along c", "contact_hyperfine_field_T": null}}}, "ground_state": {"method": "r²SCAN", "program": "dft", "energy_above_hull_meV_per_atom": 28, "magnetic_order": "ferrimagnetic"}, "notes_on_the_results": {"notes": ["At Ru the calculation gives a contact hyperfine field of +1.5 T, counted as positive along the crystal's net spin moment.", "By Löwdin's projections, Ru's d orbitals hold 7.34 electrons, and dxy + dx²−y² − (dxz + dyz)/2 − dz² is +0.06, with z along the axis of Vzz. These counts move charge from anions to cations, so they compare only between sites with like neighbours, and to about 0.03 electron. A positive imbalance makes Vzz more positive, but uneven p orbitals, which aren't counted, often outweigh it."]}, "run_times": {"this_property": ["r²SCAN single point with electric field gradients, 2 runs (4 atoms, spin-polarised): 41 s (6,750 k-points) and 93 s (17,100 k-points) on 16 vCPUs (AMD EPYC).", "r²SCAN single point (4 atoms, 3,564 k-points, spin-polarised): 80 s on 4 vCPUs (AMD EPYC).", "Together these used 41 vCPU-minutes."]}}